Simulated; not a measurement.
{"formula": "Sr3GeO5", "space_group": "P4/ncc", "property": "point defect", "of": {"defect": "interstitial Sr"}, "method": {"name": "r²SCAN supercell at one k-point, searched from several starting structures in PBEsol, relaxed in VASP, given its energies by single points in our DFT code, corrected for its size, and set against HSE06's band edges", "program": "VASP 6.6.1 for the supercells' structures, with our DFT code for their energies, our DFT code for the band edges and the permittivity, and pydefect 0.10.1 for the correction", "known_error": "This sort of defect wasn't checked systematically, but donors' levels deeper than 0.1 eV were 0.4 eV from measured ones on average, and anion vacancies' 0.6 eV; formation energies were 0.5 eV off for Schottky and Frenkel pairs, nearly all in halides, and a like calculation of neutral oxygen vacancies was 0.8 eV off. All those tests but the oxygen vacancies' had VASP's energies for the supercells, and not our DFT code's. The cells weren't relaxed again in our DFT code, which would usually change the energies only slightly. A capture's relaxation and emission peak are more sensitive to that."}, "notes": ["Charges from +2 to 0 were calculated, in a supercell of 72 atoms whose images lie 10.0 Å apart. There, at one mean-value k-point, away from Γ, VASP relaxed seven defect structures with PBEsol, and then, with r²SCAN, the best at each charge that the defect held. A relaxation stops, often at its first step in the second functional, once it is predicted to gain under 4 meV more in the first or 8 meV in the second, and that gain is counted. One that runs out of steps may have up to 50 meV left. The size correction (after Kumagai and Oba) uses a static permittivity of 11.0 to 14.0 by axis.", "Only its likeliest places were calculated, so a lower one may have been missed. Only the nearest neighbours are listed, so longer bonds may be left out. HSE06 often makes so wide a gap too narrow, by a few tenths of an eV or, in the widest, by over 2 eV, so levels may lie further from one edge or both than is given, and one just inside the true gap may be missed. The edges' error also passes into the formation energies of charged states, and of those with a shallow or localised carrier.", "The remaining notes are on the crystal's structure and ground state.", "The gap in r²SCAN is typically 20 to 30% too narrow, by our tests."], "caution": "Some of these results are doubtful; see the notes after them.", "values": {"host_band_gap_eV": 4.62, "stable_charges": [2, 0], "further_charges_may_be_stable": true, "transition_levels": [{"charges": "+2/0", "above_valence_band_eV": 3.27, "below_conduction_band_eV": 1.35}], "formation_energy_with_fermi_level_at_valence_band_top_eV": {"+2": -0.79, "+1": 2.75, "0": 5.75}, "formation_energy_with_fermi_level_in_mid_gap_eV": 3.83, "growth_for_these_energies": {"favours_the_defect": "most", "chemical_potentials_from_elements_at_0_K_eV": {"Sr": -2.29}, "in_equilibrium_with": ["the phases into which the crystal would decompose, in its place", "elemental Ge", "solid SrO from the Materials Project", "solid Sr₂GeO₄ from the Materials Project"]}, "opposite_growth": {"chemical_potentials_from_elements_at_0_K_eV": {"Sr": -4.85}, "in_equilibrium_with": ["the phases into which the crystal would decompose, in its place", "O₂ gas at 1000 K and 1 bar", "solid SrO from the Materials Project"], "adds_to_formation_energy_eV": 2.56}, "capture_of_a_carrier": {"charge_before": 0, "captures": "hole", "zero_phonon_line_eV": 3.0, "relaxation_energy_eV": 1.36, "mean_phonon_energy_meV": 51, "huang_rhys_factor": 26.8, "classical_barrier_to_nonradiative_capture_eV": 0.49, "emission_peak_if_radiative_eV": 1.64, "emission_width_at_300_K_eV": 0.71}}, "structure": {"origin_choice": 2, "cell": {"a": 7.074, "c": 11.116}, "sites": [["Sr", "4c", 0.25, 0.25, 0.0114], ["Sr", "8f", 0.0558, 0.9442, 0.25], ["Ge", "4b", 0.75, 0.25, 0], ["O", "4c", 0.25, 0.25, 0.2921], ["O", "16g", 0.0755, 0.663, 0.4023]], "relaxed_in": "r²SCAN", "starting_structure": "a calculated one from the Alexandria database"}, "ground_state": {"method": "r²SCAN", "program": "our DFT code", "energy_above_hull_meV_per_atom": 6, "magnetic_order": "none"}, "notes_on_the_results": {"notes": ["Aligned by the mean electrostatic potential, HSE06's valence-band top lies 0.75 eV below r²SCAN's, and its conduction-band bottom 0.21 eV above r²SCAN's, whose gap is 3.67 eV with the supercell's settings. Unless it is said below, a deep level stays put while those edges move, so its depth changes by that edge's shift.", "The formation energies and levels are from single points in our DFT code with r²SCAN, at the same k-point, on the structures that VASP relaxed: the perfect cell's and the defect's at charges of +2, +1 and 0. The elements' energies are our DFT code's too, as the chemical potentials are. The structures, the spins, the orbitals that decide which states count and the relaxation that follows a capture are VASP's. So are r²SCAN's own gap and band edges above, and the energy by which the perfect crystal traps a carrier, which therefore compares only roughly with the energies here.", "The level (+2/0) takes more than one electron at once (negative U), and there the charge +1 lies 0.27 eV higher.", "At a charge of +2, it has 6 O at 2.30 to 2.63 Å, 1 Ge at 2.72 Å and 1 Sr at 2.78 Å, and 2 Sr atoms have moved 0.7 to 0.9 Å away from it. At a charge of 0, it has 6 O at 2.35 to 2.70 Å, 1 Sr at 2.83 Å and 1 Ge at 2.84 Å, and 2 Sr atoms have moved 0.8 to 0.9 Å away from it.", "These energies put the crystal 6 meV per atom above its competing phases of other formulas, which is within the functional's error, so it is taken as level with them, which narrows the chemical potentials' range or fixes them. From its element at 0 K, whatever else that would form, it costs 2.29 eV less.", "At a charge of 0 the defect can capture a hole from the valence-band top, which frees 3.00 eV. The atoms then move, by 3.7 amu^½ Å in mass-weighted distance, and give 1.36 eV to phonons, so the emission peaks at 1.64 eV. Of that relaxation, 0.37 eV is the correction for the cell's size, mostly for the ions' polarisation beyond it. The motion and its forces are only those within the cell. By the forces that set off that motion, the phonons' mean energy is 51 meV, and so the Huang–Rhys factor is 27. That makes the band 0.62 eV wide at half its height in the cold, and 0.71 eV at 300 K. The two states' parabolas cross 0.49 eV up, which is the classical barrier to capture without light. Any error in HSE06's gap passes into these energies. This capture is at the level (+1/0), 3.00 eV above the valence-band top and 1.62 eV below the conduction-band bottom. That isn't among the levels above, since the state at a charge of +1 misses being stable by 0.27 eV where it comes nearest. In that state, with one unpaired electron and 80% of the atoms' spin on one Ge and two O, it has 6 O at 2.34 to 2.60 Å, 1 Ge at 2.78 Å and 1 Sr at 2.80 Å, and 2 Sr atoms have moved 0.8 to 0.9 Å away from it. Stiff modes rule the phonons' mean energy, so the Huang–Rhys factor is a lower bound. The hole is taken from its band's edge, though by this method it first traps itself in this crystal, by 0.84 eV, which would lower the zero-phonon line by as much. In our tests in GaN, this method's emission peaks were 0.15 to 0.9 eV too low.", "At a charge of 0 at least one starting structure didn't settle, or rearranged the whole cell, and is left out. No run was made at a negative charge, since the search stops where PBEsol shows no level of the defect's own for more electrons, so such a state isn't ruled out.", "O₂ is taken as no richer than at 1000 K and 1 bar, and all else is at 0 K. With the Fermi level less than 0.39 eV above the valence-band top its energy is below zero, so it would form until it had pushed the Fermi level back."]}, "run_times": {"this_property": ["Our DFT code, r²SCAN single point (36 atoms, 16 k-points): 12 s on 4 vCPUs (Intel Xeon).", "Our DFT code, HSE06 single point with band energies (36 atoms, 18 k-points, bands at 1 k-point): 2.5 min on 16 vCPUs (Intel Xeon).", "Our DFT code, r²SCAN single point with band energies (36 atoms, 32 k-points, bands at 4 k-points): 21 s on 4 vCPUs (Intel Xeon).", "Our DFT code, r²SCAN DFPT Γ-point phonons, permittivity and Born charges with their ground state (36 atoms, 16 k-points, further k-points of its own for the field's response): 1.8 min on 16 vCPUs (AMD EPYC).", "pydefect, finite-size charge corrections, 9 runs: 2 to 3 s each on 4 vCPUs, summing to 20 s.", "Our DFT code, r²SCAN single point, 4 runs (1 k-point): from 18 s (72 atoms) to 45 s (73 atoms, spin-polarised, charged cell) on 4 vCPUs (Intel Xeon), summing to 1.9 min.", "Its runs, timed or not, include those on the perfect crystal, and any on an element, but not those behind its hull of competing phases."]}}